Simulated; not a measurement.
{"formula": "Ti5TaCo6", "space_group": "Cmmm", "property": "magnetic ground state among collinear orders", "method": {"name": "r²SCAN", "program": "dft", "known_error": "On metals of V to Ni other than oxides and halides in our tests, it told rightly whether a magnet has a net moment or is an antiferromagnet in 82 of 96, made strong magnets' net moments 14% too large on average, and gave moments to 13 of 22 that have no magnetic order. Its competing phases and elements may have used any of our builds. Put on one zero, their energies agreed within 0.13 meV per atom in nine of ten, but about one magnetic run in fifty ended in another state."}, "notes": ["The moments are spins alone, and a site's is that within a sphere whose radius is about 0.4 of its atom's shortest bond.", "A label such as Ti1 counts that element's sites, in the structure's order.", "The values with spin–orbit coupling rest on a further run, with no atom moved and the spins started along c. All the others leave it out.", "The polarisation is averaged over about 0.1 eV.", "Moments that are too large can reverse the polarisation's sign, as they do in iron.", "r²SCAN puts the magnetic metals Cr, Fe and Co too low in energy beside many of their compounds, so one that has been made can seem unstable, most of all where that element is among its competing phases.", "In our tests r²SCAN made most magnetic metals' net moments too large, a few by over half. A weak moment can be several times too large, and even a large one may not be real."], "caution": "Some of these results are doubtful; see the notes after them.", "values": {"magnetic_order": "ferromagnetic", "kind_of_order_is_decided_in_this_method": true, "net_moment_μB_per_formula_unit": 6.4, "magnetisation_T": 0.46, "site_moments_μB": {"Ti1": -0.19, "Ti2": -0.23, "Ti3": -0.15, "Co1": 1.44, "Co2": 1.42}, "spin_polarisation_at_fermi_level_percent": 72, "with_spin_orbit": {"sizes_of_spin_moments_μB": {"Ti": 0.19, "Co": 1.43}, "net_spin_moment_μB_per_formula_unit": 6.4}, "without_it_on_the_same_k_points": {"sizes_of_spin_moments_μB": {"Ti": 0.2, "Co": 1.43}, "net_spin_moment_μB_per_formula_unit": 6.39}, "list_of_orders": [{"order": "parallel spins", "energy_meV_per_magnetic_atom": 0}, {"order": "spins opposed in none of the Co1–Co1 pairs at 2.96 Å, none of the Co2–Co2 pairs at 2.98 Å, all at 3.03 Å and 2/5 at 4.25 Å", "energy_meV_per_magnetic_atom": 30}, {"order": "spins opposed in all of the Co1–Co1 pairs at 2.96 Å, 1/3 of the Co2–Co2 pairs at 2.98 Å, none at 3.03 Å and none at 4.25 Å", "energy_meV_per_magnetic_atom": 35}]}, "structure": {"cell": {"a": 4.244, "b": 12.728, "c": 6.008}, "sites": [["Ti", "2a", 0, 0, 0], ["Ti", "4i", 0, 0.3331, 0], ["Ti", "4j", 0, 0.3324, 0.5], ["Ta", "2d", 0, 0, 0.5], ["Co", "4l", 0, 0.5, 0.2464], ["Co", "8n", 0, 0.1675, 0.248]], "relaxed_in": "r²SCAN", "starting_structure": "a calculated one from the Alexandria database"}, "ground_state": {"method": "r²SCAN", "program": "dft", "energy_above_hull_meV_per_atom": 9}, "notes_on_the_results": {"notes": ["By their coarse meshes of k-points, the list's energies can be several meV off.", "This is the lowest state found from 27 collinear starts. The list's distances and energies, per Co, are from rougher runs with fewer k-points, on the structure relaxed from parallel spins. With the two compared states relaxed and with the full k-points, the best other state lies 23 meV per Co higher. The best other state turns over less often than the simplest orders do, as with two layers up and two down, or unevenly, as with one spin in four. Against parallel spins, the lowest of the simplest lies at +73 meV per Co with the full k-points. The list leaves out further states, from +53 up."]}}